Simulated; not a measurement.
{"formula": "Bi3AsTe3S3", "space_group": "R3m", "property": "Raman spectrum", "method": {"name": "harmonic modes at Γ, from force constants by displacements in r²SCAN+rVV10, and Born charges and Raman tensors by perturbation theory in r²SCAN, with Placzek's formula for a powder's areas at 532 nm and 300 K, off resonance", "program": "The DFT code, with our own scripts for the modes, their symmetries and their areas", "known_error": "In our tests on 40 insulators, half of 110 measured Raman lines were met within 1.4%, and nine in ten within 7%."}, "notes": ["Strongest means of largest area. Widths aren't calculated, and a narrow line may stand taller.", "Only a few kinds of bond are examined in naming a mode's motion, so it may also stretch others.", "Polar modes are given at their transverse frequencies, with only the Raman area that is scattered within about 15 cm⁻¹ of those. Their longitudinal and oblique waves scatter at other frequencies, and are left out of the lines, the total and the shares.", "Wavevectors q are in the reciprocal axes of the conventional cell.", "The vibrations are calculated without spin–orbit coupling, which can shift them with such heavy atoms.", "The remaining notes are on the crystal's structure and ground state.", "Without spin–orbit coupling, the gap in r²SCAN+rVV10 of a compound of Pb, Bi or Po can be far wider than the real one, as it is in PbTe and Bi₂Te₃.", "With spin–orbit coupling a gap in r²SCAN+rVV10 is usually too narrow, so it needn't be nearer the real one than the gap without."], "caution": "Some of these results are doubtful; see the notes after them.", "structure": {"cell": {"a": 4.109, "c": 58.888}, "sites": [["Bi", "3a", 0, 0, 0], ["Bi", "3a", 0, 0, 0.1049], ["Bi", "3a", 0, 0, 0.4996], ["As", "3a", 0, 0, 0.6104], ["Te", "3a", 0, 0, 0.1977], ["Te", "3a", 0, 0, 0.4072], ["Te", "3a", 0, 0, 0.9176], ["S", "3a", 0, 0, 0.3034], ["S", "3a", 0, 0, 0.6905], ["S", "3a", 0, 0, 0.8029]], "relaxed_in": "r²SCAN+rVV10", "starting_structure": "a calculated one, made by putting other elements into a structure from the Materials Project or the Crystallography Open Database and relaxing it with the learned potential PET-OMat"}, "values": {"lines_allowed_by_symmetry": 18, "strongest_line_cm-1": null, "strongest_line_percent_of_area": null, "strongest_line_efficiency_1e-9_per_cm_per_sr": null, "total_efficiency_1e-9_per_cm_per_sr": null, "lines": [{"frequency_cm-1": 8, "symmetry": "E", "area_percent_of_strongest": null, "kinetic_energy_and_motion": "Bi 37%, As 34%, Te 27%"}, {"frequency_cm-1": 28, "symmetry": "A1", "area_percent_of_strongest": null, "kinetic_energy_and_motion": "Bi 52%, Te 29%"}, {"frequency_cm-1": 33, "symmetry": "E", "area_percent_of_strongest": null, "kinetic_energy_and_motion": "Bi 45%, As 31%, S 20%"}, {"frequency_cm-1": 36, "symmetry": "E", "area_percent_of_strongest": null, "kinetic_energy_and_motion": "Bi 70%, Te 29%"}, {"frequency_cm-1": 57, "symmetry": "E", "area_percent_of_strongest": null, "kinetic_energy_and_motion": "Te 37%, S 33%, Bi 26%; stretches Bi–S"}, {"frequency_cm-1": 61, "symmetry": "A1", "area_percent_of_strongest": null, "kinetic_energy_and_motion": "Bi 52%, Te 47%"}, {"frequency_cm-1": 76, "symmetry": "A1", "area_percent_of_strongest": null, "kinetic_energy_and_motion": "Te 42%, Bi 38%"}, {"frequency_cm-1": 98, "symmetry": "E", "area_percent_of_strongest": null, "kinetic_energy_and_motion": "Te 55%, Bi 35%"}, {"frequency_cm-1": 115, "symmetry": "E", "area_percent_of_strongest": null, "kinetic_energy_and_motion": "Te 70%, Bi 29%"}, {"frequency_cm-1": 150, "symmetry": "E", "area_percent_of_strongest": null, "kinetic_energy_and_motion": "S 41%, Te 33%, As 23%; stretches As–Te and Bi–S"}, {"frequency_cm-1": 159, "symmetry": "A1", "area_percent_of_strongest": null, "kinetic_energy_and_motion": "Te 64%, Bi 34%"}, {"frequency_cm-1": 169, "symmetry": "E", "area_percent_of_strongest": null, "kinetic_energy_and_motion": "S 88%; stretches Bi–S"}, {"frequency_cm-1": 170, "symmetry": "A1", "area_percent_of_strongest": null, "kinetic_energy_and_motion": "Te 54%, Bi 46%"}, {"frequency_cm-1": 198, "symmetry": "A1", "area_percent_of_strongest": null, "kinetic_energy_and_motion": "As 54%, Te 31%; stretches As–Te"}, {"frequency_cm-1": 210, "symmetry": "A1", "area_percent_of_strongest": null, "kinetic_energy_and_motion": "S 86%; stretches Bi–S"}, {"frequency_cm-1": 212, "symmetry": "E", "area_percent_of_strongest": null, "kinetic_energy_and_motion": "S 98%; stretches Bi–S"}, {"frequency_cm-1": 243, "symmetry": "A1", "area_percent_of_strongest": null, "kinetic_energy_and_motion": "S 87%; stretches Bi–S"}, {"frequency_cm-1": 247, "symmetry": "A1", "area_percent_of_strongest": null, "kinetic_energy_and_motion": "S 87%; stretches Bi–S"}], "optical_modes_by_where_symmetry_allows_them": {"Raman and infrared": "9A1 + 9E"}, "mean_electronic_permittivity": null}, "ground_state": {"method": "r²SCAN+rVV10", "program": "dft", "energy_above_hull_meV_per_atom": 39, "magnetic_order": "none"}, "notes_on_the_results": {"notes": ["In r²SCAN+rVV10 the crystal has almost no gap, so any laser would be in resonance.", "In r²SCAN+rVV10 the least direct gap is only 0.28 eV, under our limit of 0.3 eV, below which the response to a field may not be converged.", "In r²SCAN+rVV10 the least direct gap is only 0.28 eV, under our limit of 0.7 eV, below which a response of third order depends strongly on the gap, and may not be converged. So the lines' areas, the permittivity and any longitudinal frequency are unsettled, and nothing that rests on them counts as a value.", "Its lines under 50 cm⁻¹ aren't counted among the strongest, in the shares or in the efficiencies. They lie close to the laser's own line, and their areas go nearly as the inverse square of an unsure frequency. As calculated, and in percent of the strongest line above 50 cm⁻¹, those areas are 337 at 8, 44 at 28, 104 at 33 and 23 at 36 cm⁻¹.", "By the unsettled areas, the line of largest area above 50 cm⁻¹, at 150 cm⁻¹ and of symmetry E, has an efficiency of 269721 × 10⁻⁹ per cm and steradian, and 30% of the area of all the transverse lines above 50 cm⁻¹. Together, they have 910978 × 10⁻⁹ per cm and steradian.", "For the three strongest lines above 50 cm⁻¹ by the unsettled areas, the sites with at least 15% of the kinetic energy are: Te3 (33%), S1 (25%), As (23%) and S2 (16%) in the E line at 150 cm⁻¹; S3 (46%), S2 (23%) and S1 (17%) in the A1 line at 243 cm⁻¹; Te3 (37%), S1 (27%) and Bi1 (21%) in the E line at 57 cm⁻¹. An element's sites are numbered in the structure's order.", "With a least direct gap of only 0.28 eV in r²SCAN+rVV10, the Raman strengths are rough, and in our test a gap of 1.2 eV gave ZnO the wrong strongest line. They grow fast as a gap narrows, so any error in the gap shows in them, and a laser of 2.33 eV that is near the real gap, or above it, gives other strengths, by resonance.", "The lowest frequency is too near zero to tell whether the crystal would distort, since for such a vibration a real one under 20 cm⁻¹ can't be told from an imaginary one.", "Its harmonic spectrum, by frozen waves, has a mode of 65i cm⁻¹ at q = (0, 1/2, 1), so the crystal may distort at 0 K, and all of this is for the undistorted structure."]}, "run_times": {"this_property": ["r²SCAN+rVV10 finite-difference Γ-point phonons with their ground state, 2 runs (10 atoms): 2.3 min (529 k-points) and 2.6 min (169 k-points) on 16 vCPUs.", "r²SCAN DFPT permittivity and Born charges with their ground state (10 atoms, 169 k-points, 2,700-point k-mesh for the density and further k-points of its own for the field's response): 2.8 min on 16 vCPUs (Intel Xeon).", "r²SCAN DFPT Raman tensors and χ⁽²⁾ with their ground state (10 atoms, 49 k-points, 1,323-point k-mesh for the density and further k-points of its own for the field's response): 35 min on 16 vCPUs (Intel Xeon).", "Together these used 11 vCPU-hours."]}}